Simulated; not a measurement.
{"formula": "RbTlBeF4", "space_group": "P2_1/m", "property": "relaxed structure and formation energy", "method": {"name": "r²SCAN", "program": "our DFT code", "known_error": "On oxides and halides in our tests, it missed measured formation enthalpies by 0.07 eV per atom and volumes by 1% on average. Its competing phases and elements may have used any of our builds. Put on one zero, their energies agreed within 0.13 meV per atom in nine of ten, but about one magnetic run in fifty ended in another state."}, "notes": ["A learned potential took the relaxation's first steps, and DFT finished it. No distortion of lower symmetry was looked for, except any that an order of spins or orbitals brings, so the crystal may be unstable against one.", "The values with spin–orbit coupling rest on a further run, with no atom moved. All the others leave it out. In our tests on six compounds, our DFT code and VASP differed by 0.01 eV per atom on average in the coupling's effect on the formation energy.", "The hull is built from a list of measured and predicted phases of these elements, in the same method. Most of those were relaxed by a learned potential and then loosely by DFT, which in a few left the potential's cell as it was.", "Without spin–orbit coupling, which lowers free atoms of Tl, Pb, Bi and Po, the cohesive energy is too high.", "A label such as F1 counts that element's sites, in the structure's order.", "The formation energy is relative to bcc Rb, hcp Tl, hcp Be and F₂ molecules.", "Our list of phases has no other structure of this formula, so none was compared.", "Without spin–orbit coupling, the gap in r²SCAN of a halide of Tl or Pb is typically about 10% too narrow.", "With spin–orbit coupling a gap in r²SCAN is usually too narrow, so it needn't be nearer the real one than the gap without."], "structure": {"cell": {"a": 5.767, "b": 5.709, "c": 7.965, "beta": 105.98}, "sites": [["Rb", "2e", 0.2146, 0.25, 0.0228], ["Tl", "2e", 0.297, 0.25, 0.5545], ["Be", "2e", 0.8081, 0.25, 0.2317], ["F", "2e", 0.6029, 0.25, 0.321], ["F", "2e", 0.7067, 0.25, 0.0298], ["F", "4f", 0.0269, 0.5309, 0.7135]], "relaxed_in": "r²SCAN", "before_relaxation": {"source": "a calculated one from the Alexandria database", "space_group": "P2_1/m", "cell": {"a": 5.878, "b": 5.854, "c": 8.143, "beta": 105.09}, "sites": [["Rb", "2e", 0.2158, 0.25, 0.0202], ["Tl", "2e", 0.2848, 0.25, 0.5456], ["Be", "2e", 0.799, 0.25, 0.2278], ["F", "2e", 0.5926, 0.25, 0.3152], ["F", "2e", 0.7057, 0.25, 0.0292], ["F", "4f", 0.0387, 0.5336, 0.7173]]}}, "values": {"formation_energy_eV_per_atom": -2.951, "energy_above_hull_meV_per_atom": 24, "cohesive_energy_eV_per_atom": 4.4, "band_gap_eV": 5.41, "gap_is_direct": false, "least_direct_gap_eV": 5.5, "density_g_per_cm3": 4.94, "volume_Å3_per_atom": 18.01, "magnetic_order": "none", "formation_energy_with_spin_orbit_eV_per_atom": -2.923, "band_gap_with_spin_orbit_eV": 5.21, "least_direct_gap_with_spin_orbit_eV": 5.25, "dimensions_of_bonding": 3, "is_polar": false, "nearest_neighbours_Å": {"Be–F": 1.54, "Tl–F": 2.72, "Rb–F": 2.78}, "neighbours": {"Rb": "9 F at 2.78 to 3.09 Å", "Tl": "7 F at 2.72 to 3.02 Å", "Be": "4 F (1 at 1.54, 1 at 1.55 and 2 at 1.56 Å) [BeF₄ tetrahedron]", "F1": "1 Be at 1.54 Å, 1 Rb at 2.78 Å and 3 Tl (1 at 2.89 and 2 at 3.02 Å)", "F2": "1 Be at 1.55 Å and 4 Rb (1 at 2.82 and 3 at 2.94 Å)", "F3": "1 Be at 1.56 Å, 2 Tl at 2.72 and 2.77 Å and 2 Rb at 2.89 and 3.09 Å"}, "shortest_distances_of_other_pairs_Å": {"Rb–Be": 3.23, "Tl–Be": 3.25, "Rb–Rb": 3.73, "Rb–Tl": 3.89, "Tl–Tl": 3.94}, "lowest_mixture_of_other_formulas": [{"formula": "Rb2BeF4", "space_group": "Pnma", "share_of_atoms": 0.5, "formation_energy_eV_per_atom": -3.31, "structure_is_from": "the Materials Project"}, {"formula": "Tl2BeF4", "space_group": "Pnma", "share_of_atoms": 0.5, "formation_energy_eV_per_atom": -2.64, "structure_is_from": "the Materials Project"}], "energy_above_that_mixture_meV_per_atom": 24}, "notes_on_the_results": {"notes": ["Through its 7 F, Tl shares edges with 4 Tl and 3 Be, and corners with 2 Tl and 1 Be. Through its 4 F, Be shares edges with 3 Tl, and a corner with 1 Tl. That count leaves out Rb.", "No moments survive from a start with parallel spins.", "The band gap is indirect, from a point near k = (0, 0.3, 0.5) to the zone-boundary point k = (0, 0, 0.5). The least direct gap lies at a point near k = (0, 0.13, 0.5). Here k is in the reciprocal axes of the conventional cell."]}, "run_times": {"relaxation_and_ground_state": ["The learned potential PET-MAD, first guess at the structure, which DFT may not use (14 atoms): 9 s on 4 vCPUs (AMD EPYC).", "Our DFT code, r²SCAN single point, 2 runs (14 atoms): 11 s (24 k-points) and 16 s (36 k-points, spin-polarised) on 4 vCPUs (Intel Xeon).", "Our DFT code, r²SCAN relaxation, 2 runs (14 atoms, 36 k-points, 5 steps): 17 to 20 s each on 4 vCPUs (Intel Xeon).", "Our DFT code, r²SCAN relaxation (14 atoms, 160 k-points, 2 steps): 10 s on 16 vCPUs (Intel Xeon).", "Our DFT code, r²SCAN single point with band energies (14 atoms, 36 k-points, bands at 89 k-points): 12 s on 16 vCPUs (Intel Xeon).", "Our DFT code, r²SCAN single point with band energies (14 atoms, 36 k-points, bands at 36 k-points): 24 s on 4 vCPUs (Intel Xeon).", "Our DFT code, r²SCAN+SOC single point with band energies, 2 runs (14 atoms, 24 k-points): 9 s (with a search for the band edges over many further k-points) and 10 s (bands at 15 k-points) on 16 vCPUs (Intel Xeon).", "Together these used 17 vCPU-minutes."]}}